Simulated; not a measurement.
{"formula": "Sr3Pd5Al6", "space_group": "Pmmn", "property": "Bader charges", "method": {"name": "r²SCAN, with Bader's analysis of the density", "program": "our DFT code", "known_error": "In our tests on over 100 crystals, our DFT code's and VASP's mean charges of an element differed by 0.01 e in the median, and by about 0.3 e at most, in perchlorates, where our DFT code's match a calculation with all the electrons."}, "notes": ["Sites are numbered by element in the order of the structure's list, and are given only where an element's atoms differ by 0.05 e or more.", "A Bader charge is not an oxidation state: in a salt it's usually smaller, and in an alloy it also counts how the atoms share the space.", "Our own script averages the atoms' charges, and gives any maximum of the density on a bond between two like atoms of a non-metal or metalloid to those atoms.", "Electrons between the atoms, as in an electride, count as an atom's unless the density has a maximum there."], "values": {"mean_charges_e": {"Sr": 1.37, "Pd": -2.29, "Al": 1.23}, "charges_of_unlike_sites_e": {"Pd1": -2.35, "Pd2": -2.26, "Pd3": -2.3, "Al1": 1.04, "Al2": 1.43, "Al3": 1.44, "Al4": 1.01}, "mean_basin_volumes_Å3": {"Sr": 18.9, "Pd": 32.2, "Al": 12.3}}, "structure": {"origin_choice": 2, "cell": {"a": 4.229, "b": 12.861, "c": 10.727}, "sites": [["Sr", "2a", 0.25, 0.25, 0.2381], ["Sr", "4e", 0.25, 0.5903, 0.2507], ["Pd", "2a", 0.25, 0.25, 0.6076], ["Pd", "4e", 0.25, 0.1393, 0.9751], ["Pd", "4e", 0.25, 0.5777, 0.6441], ["Al", "2b", 0.25, 0.75, 0.0114], ["Al", "2b", 0.25, 0.75, 0.5166], ["Al", "4e", 0.25, 0.079, 0.492], ["Al", "4e", 0.25, 0.554, 0.9221]], "relaxed_in": "r²SCAN", "starting_structure": "a calculated one from the Alexandria database"}, "ground_state": {"method": "r²SCAN", "program": "our DFT code", "energy_above_hull_meV_per_atom": 64, "magnetic_order": "none"}, "run_times": {"this_property": ["Our DFT code, r²SCAN single point with Bader charges (28 atoms, 162 k-points): 1.7 min on 16 vCPUs (Intel Xeon)."]}}